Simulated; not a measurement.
{"formula": "HgCdO2", "space_group": "R-3m", "property": "point defect", "of": {"defect": "interstitial Cd"}, "method": {"name": "DD-RSH-CAM supercell at one k-point, with the atoms held where r²SCAN left them after a search in PBEsol, and corrected for its size", "program": "VASP 6.6.1, with our DFT code for the band gap and the permittivities, and pydefect 0.10.1 for the correction"}, "notes": ["Charges from +2 to 0 were calculated, in a supercell of 48 atoms whose images lie 9.6 Å apart. There, at one mean-value k-point, away from Γ, VASP relaxed eight defect structures with PBEsol, and then, with r²SCAN, the best at each charge that the defect held. A relaxation stops, often at its first step in the second functional, once it is predicted to gain under 4 meV more in the first or 8 meV in the second, and that gain is counted. One that runs out of steps may have up to 50 meV left. The size correction (after Kumagai and Oba) uses a static permittivity of 7.4 to 10.5 by axis.", "Only its likeliest places were calculated, so a lower one may have been missed.", "The remaining notes are on the crystal's structure and ground state.", "The gap of an oxide of Zn, Cd, In or tetravalent Sn in r²SCAN is often half the real one."], "caution": "Some of these results are doubtful; see the notes after them.", "values": {"stable_charges": null, "transition_levels": null}, "structure": {"cell": {"a": 3.49, "c": 18.682}, "sites": [["Hg", "3a", 0, 0, 0], ["Cd", "3b", 0, 0, 0.5], ["O", "6c", 0, 0, 0.1057]], "relaxed_in": "r²SCAN", "starting_structure": "a calculated one from the Materials Project"}, "ground_state": {"method": "r²SCAN", "program": "our DFT code", "energy_above_hull_meV_per_atom": 0, "magnetic_order": "none"}, "notes_on_the_results": {"notes": ["VASP then ran DD-RSH-CAM on three of the defect's structures and on the perfect cell, with the atoms held. Those are the states that were stable in r²SCAN or might become so, and the hybrid hasn't tested any other charge. The valence-band top is the perfect cell's highest level, moved by r²SCAN's step from its k-point to the true top, and the gap of 2.9 eV is DD-RSH-CAM's by our DFT code. These values leave out spin–orbit coupling, which widens the ground state's gap by 0.04 eV. DD-RSH-CAM's share of exact exchange falls from 100% at short range to 20% at long range, which is the inverse of the crystal's electronic permittivity, and is half way between at 0.4 Å.", "Its levels in DD-RSH-CAM aren't settled, since at a charge of +1 and 0 a carrier has a wide orbital, which in so small a cell gains up to 0.4 eV too much by exchange with itself.", "Counting from the valence-band top, the study from r²SCAN's energies, in HSE06's gap of 1.9 eV, has (+2/+1) at 1.64 eV; (+1/0) not settled. That puts (+2/+1) 0.28 eV below HSE06's conduction-band bottom.", "These further numbers aren't settled. By DD-RSH-CAM's own states, at +2, +1 and 0, (+2/+1) lies 0.73 eV below the conduction-band bottom, and (+1/0) lies 0.32 eV below the conduction-band bottom. The energy of so spread an electron depends on the cell. At its one k-point, the perfect crystal's lowest empty level lies 0.59 eV above the conduction-band bottom, and the electron gains up to 0.38 eV by exchange with itself."], "on_the_method": {"known_error": "This sort of defect wasn't checked systematically, but donors' levels deeper than 0.1 eV were 0.4 eV from measured ones on average, and anion vacancies' 0.2 eV."}}, "run_times": {"this_property": ["Our DFT code, r²SCAN DFPT permittivity and Born charges with their ground state (4 atoms, 432 k-points, 1,372-point k-mesh for the density and further k-points of its own for the field's response): 2.4 min on 4 vCPUs (AMD EPYC).", "Our DFT code, RPA@r²SCAN dielectric matrix at one q-point with its ground state (4 atoms, 16 k-points, 590 empty bands, 150 eV screening cutoff): 9 s on 4 vCPUs (Intel Xeon).", "Our DFT code, DD-RSH-CAM single point (4 atoms, 256 k-points): 14 s on 16 vCPUs (AMD EPYC).", "Our DFT code, HSE06 single point (4 atoms, 256 k-points): 15 s on 16 vCPUs (AMD EPYC).", "Our DFT code, r²SCAN single point with band energies (4 atoms, 432 k-points, bands at 4 k-points): 5 s on 4 vCPUs (AMD EPYC).", "Our DFT code, r²SCAN DFPT Γ-point phonons, permittivity and Born charges with their ground state (4 atoms, 432 k-points, 1,372-point k-mesh for the density and further k-points of its own for the field's response): 41 s on 16 vCPUs (AMD EPYC).", "pydefect, finite-size charge corrections, 10 runs: 2 to 3 s each on 4 vCPUs (AMD EPYC), summing to 26 s.", "Its runs, timed or not, include those on the perfect crystal, and the semilocal search for the defect's structures."]}}